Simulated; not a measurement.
{"formula": "SrSiN2", "space_group": "P2_1/c", "property": "Bader charges", "method": {"name": "r²SCAN, with Bader's analysis of the density", "program": "our DFT code", "known_error": "In our tests on over 100 crystals, our DFT code's and VASP's mean charges of an element differed by 0.01 e in the median, and by about 0.3 e at most, in perchlorates, where our DFT code's match a calculation with all the electrons."}, "notes": ["A Bader charge is not an oxidation state: in a salt it's usually smaller, and in an alloy it also counts how the atoms share the space.", "Our own script averages the atoms' charges, and gives any maximum of the density on a bond between two like atoms of a non-metal or metalloid to those atoms.", "The remaining notes are on the crystal's structure and ground state.", "The gap in r²SCAN is typically 20 to 30% too narrow, by our tests."], "structure": {"cell": {"a": 5.994, "b": 7.274, "c": 5.509, "beta": 113.49}, "sites": [["Sr", "4e", 0.1617, 0.0707, 0.3241], ["Si", "4e", 0.3926, 0.6413, 0.4343], ["N", "4e", 0.282, 0.7274, 0.1188], ["N", "4e", 0.2932, 0.0899, 0.9162]], "relaxed_in": "r²SCAN", "starting_structure": "a measured one from the Crystallography Open Database"}, "values": {"mean_charges_e": {"Sr": 1.54, "Si": 3.15, "N": -2.34}, "mean_basin_volumes_Å3": {"Sr": 17.2, "Si": 3.2, "N": 17.3}}, "ground_state": {"method": "r²SCAN", "program": "our DFT code", "energy_above_hull_meV_per_atom": 0, "magnetic_order": "none"}, "run_times": {"this_property": ["Our DFT code, r²SCAN single point with Bader charges (16 atoms, 180 k-points): 8 s on 16 vCPUs (AMD EPYC)."]}}